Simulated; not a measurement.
{"series": "Ions by the loss of SMe from B(SMe)X2, in the gas", "what_changes": "the ligand X", "about": "These values are gathered from the members' own records, and the series may have further members that aren't given here. A pair of members is compared in the methods that have both. The methods disagree on it if two put it in opposite orders, each by more than any stated margin, and it's otherwise too close to tell if one is within that margin. Signs are counted likewise. A percentage is null where the mean size is within the margin. Agreement between methods doesn't show that they're right.", "quantities": [{"quantity": "the threshold at 0 K of dissociative attachment, with the electron on what is lost, in eV", "methods_and_checks": ["A threshold is the least energy that an electron has to bring for the parts at rest, with no barrier or resonance calculated, and a negative one means that the step gives out energy. Single points in PySCF, in a triple-zeta basis with diffuse functions (quadruple zeta for CCSD(T)), on ωB97X-D3(BJ) structures, with a shared spin–orbit shift and, unless the value is vertical, zero-point energy. A member may never have been made. Each ion has the lowest form that any start reached. Other isomers weren't searched for, and may lie lower. Thresholds of attachment aren't checked against measurements."], "members": [{"member": "e⁻ + BH2(SMe) → BH2 + SMe⁻ (X = H)", "ωB97M-V": 3.01, "PBE0-D3(BJ)": 3.03, "r²SCAN-D4": 2.93, "B2GP-PLYP-D3(BJ)": 2.95, "CCSD(T)": 2.95}, {"member": "e⁻ + BMe2(SMe) → BMe2 + SMe⁻ (X = Me)", "ωB97M-V": 2.8, "PBE0-D3(BJ)": 2.77, "r²SCAN-D4": 2.65, "B2GP-PLYP-D3(BJ)": 2.76, "CCSD(T)": 2.77}, {"member": "e⁻ + BCl2(SMe) → BCl2 + SMe⁻ (X = Cl)", "ωB97M-V": 2.69, "PBE0-D3(BJ)": 2.66, "r²SCAN-D4": 2.52, "B2GP-PLYP-D3(BJ)": 2.66, "CCSD(T)": 2.63}], "agreement": {"margin": 0.05, "all methods": {"on_each_member's_sign": {"agree": 3, "disagree": 0}, "on_each_pair's_order": {"agree": 3, "disagree": 0}}, "PBE0-D3(BJ) against ωB97M-V": {"on_each_member's_sign": {"agree": 3, "disagree": 0}, "on_each_pair's_order": {"agree": 3, "disagree": 0}, "mean_difference": -0.0133, "mean_absolute_difference_as_percent_of_the_mean_size": 0.9, "mean_absolute_difference_in_changes_between_members_as_percent_of_their_mean_size": 15.6}, "r²SCAN-D4 against ωB97M-V": {"on_each_member's_sign": {"agree": 3, "disagree": 0}, "on_each_pair's_order": {"agree": 3, "disagree": 0}, "mean_difference": -0.133, "mean_absolute_difference_as_percent_of_the_mean_size": 4.7, "mean_absolute_difference_in_changes_between_members_as_percent_of_their_mean_size": 28.1}, "B2GP-PLYP-D3(BJ) against ωB97M-V": {"on_each_member's_sign": {"agree": 3, "disagree": 0}, "on_each_pair's_order": {"agree": 3, "disagree": 0}, "mean_difference": -0.0433, "mean_absolute_difference_as_percent_of_the_mean_size": 1.5, "mean_absolute_difference_in_changes_between_members_as_percent_of_their_mean_size": 9.4}, "CCSD(T) against ωB97M-V": {"on_each_member's_sign": {"agree": 3, "disagree": 0}, "on_each_pair's_order": {"agree": 3, "disagree": 0}, "mean_difference": -0.05, "mean_absolute_difference_as_percent_of_the_mean_size": 1.8, "mean_absolute_difference_in_changes_between_members_as_percent_of_their_mean_size": 9.4}}}, {"quantity": "the threshold at 0 K of dissociative ionisation, in eV", "methods_and_checks": ["A threshold is the least energy that an electron has to bring for the parts at rest, with no barrier or resonance calculated, and a negative one means that the step gives out energy. Single points in PySCF, in a triple-zeta basis with diffuse functions (quadruple zeta for CCSD(T)), on ωB97X-D3(BJ) structures, with a shared spin–orbit shift and, unless the value is vertical, zero-point energy. A member may never have been made. Each ion has the lowest form that any start reached. Other isomers weren't searched for, and may lie lower. The check that follows covers only the members that are marked as within it. On 16 measured thresholds of dissociative ionisation (of halomethanes, three hydrides and three carbonyls), ωB97M-V is off by a mean of 0.25 eV (2.1%), which passes the limit of 3% that was set beforehand, as do its trends."], "members": [{"member": "e⁻ + BH2(SMe) → BH2⁺ + SMe + 2 e⁻ (X = H)", "ωB97M-V": 12.97, "PBE0-D3(BJ)": 13.15, "r²SCAN-D4": 13.17, "B2GP-PLYP-D3(BJ)": 12.88, "CCSD(T)": 12.97}, {"member": "e⁻ + BMe2(SMe) → BMe2⁺ + SMe + 2 e⁻ (X = Me)", "ωB97M-V": 10.46, "PBE0-D3(BJ)": 10.53, "r²SCAN-D4": 10.46, "B2GP-PLYP-D3(BJ)": 10.48, "CCSD(T)": 10.65}, {"member": "e⁻ + BCl2(SMe) → BCl2⁺ + SMe + 2 e⁻ (X = Cl)", "ωB97M-V": 11.69, "PBE0-D3(BJ)": 11.79, "r²SCAN-D4": 11.7, "B2GP-PLYP-D3(BJ)": 11.69, "CCSD(T)": 11.78}], "agreement": {"margin": 0.05, "all methods": {"on_each_member's_sign": {"agree": 3, "disagree": 0}, "on_each_pair's_order": {"agree": 3, "disagree": 0}}, "PBE0-D3(BJ) against ωB97M-V": {"on_each_member's_sign": {"agree": 3, "disagree": 0}, "on_each_pair's_order": {"agree": 3, "disagree": 0}, "mean_difference": 0.117, "mean_absolute_difference_as_percent_of_the_mean_size": 1.0, "mean_absolute_difference_in_changes_between_members_as_percent_of_their_mean_size": 4.4}, "r²SCAN-D4 against ωB97M-V": {"on_each_member's_sign": {"agree": 3, "disagree": 0}, "on_each_pair's_order": {"agree": 3, "disagree": 0}, "mean_difference": 0.07, "mean_absolute_difference_as_percent_of_the_mean_size": 0.6, "mean_absolute_difference_in_changes_between_members_as_percent_of_their_mean_size": 8.0}, "B2GP-PLYP-D3(BJ) against ωB97M-V": {"on_each_member's_sign": {"agree": 3, "disagree": 0}, "on_each_pair's_order": {"agree": 3, "disagree": 0}, "mean_difference": -0.0233, "mean_absolute_difference_as_percent_of_the_mean_size": 0.3, "mean_absolute_difference_in_changes_between_members_as_percent_of_their_mean_size": 4.4}, "CCSD(T) against ωB97M-V": {"on_each_member's_sign": {"agree": 3, "disagree": 0}, "on_each_pair's_order": {"agree": 3, "disagree": 0}, "mean_difference": 0.0933, "mean_absolute_difference_as_percent_of_the_mean_size": 0.8, "mean_absolute_difference_in_changes_between_members_as_percent_of_their_mean_size": 7.6}}}, {"quantity": "the threshold at 0 K of dissociative attachment, with the electron on what remains, in eV", "methods_and_checks": ["A threshold is the least energy that an electron has to bring for the parts at rest, with no barrier or resonance calculated, and a negative one means that the step gives out energy. Single points in PySCF, in a triple-zeta basis with diffuse functions (quadruple zeta for CCSD(T)), on ωB97X-D3(BJ) structures, with a shared spin–orbit shift and, unless the value is vertical, zero-point energy. A member may never have been made. Each ion has the lowest form that any start reached. Other isomers weren't searched for, and may lie lower. Thresholds of attachment aren't checked against measurements."], "members": [{"member": "e⁻ + BH2(SMe) → BH2⁻ + SMe (X = H)", "note": "The singlet of BH2⁻ lies too close to its triplet to be sure of its spin.", "ωB97M-V": 4.54, "PBE0-D3(BJ)": 4.32, "r²SCAN-D4": 4.14, "B2GP-PLYP-D3(BJ)": 4.53, "CCSD(T)": 4.49}, {"member": "e⁻ + BMe2(SMe) → BMe2⁻ + SMe (X = Me)", "ωB97M-V": 4.54, "PBE0-D3(BJ)": 4.57, "r²SCAN-D4": 4.5, "B2GP-PLYP-D3(BJ)": 4.53, "CCSD(T)": 4.42}, {"member": "e⁻ + BCl2(SMe) → BCl2⁻ + SMe (X = Cl)", "ωB97M-V": 3.06, "PBE0-D3(BJ)": 3.18, "r²SCAN-D4": 3.13, "B2GP-PLYP-D3(BJ)": 3.16, "CCSD(T)": 3.0}], "agreement": {"margin": 0.05, "all methods": {"on_each_member's_sign": {"agree": 3, "disagree": 0}, "on_each_pair's_order": {"agree": 2, "disagree": 1}}, "PBE0-D3(BJ) against ωB97M-V": {"on_each_member's_sign": {"agree": 3, "disagree": 0}, "on_each_pair's_order": {"agree": 2, "disagree": 0, "too_close_to_tell": 1}, "mean_difference": -0.0233, "mean_absolute_difference_as_percent_of_the_mean_size": 3.0, "mean_absolute_difference_in_changes_between_members_as_percent_of_their_mean_size": 23.0}, "r²SCAN-D4 against ωB97M-V": {"on_each_member's_sign": {"agree": 3, "disagree": 0}, "on_each_pair's_order": {"agree": 2, "disagree": 0, "too_close_to_tell": 1}, "mean_difference": -0.123, "mean_absolute_difference_as_percent_of_the_mean_size": 4.2, "mean_absolute_difference_in_changes_between_members_as_percent_of_their_mean_size": 31.8}, "B2GP-PLYP-D3(BJ) against ωB97M-V": {"on_each_member's_sign": {"agree": 3, "disagree": 0}, "on_each_pair's_order": {"agree": 2, "disagree": 0, "too_close_to_tell": 1}, "mean_difference": 0.0267, "mean_absolute_difference_as_percent_of_the_mean_size": 1.0, "mean_absolute_difference_in_changes_between_members_as_percent_of_their_mean_size": 7.4}, "CCSD(T) against ωB97M-V": {"on_each_member's_sign": {"agree": 3, "disagree": 0}, "on_each_pair's_order": {"agree": 2, "disagree": 0, "too_close_to_tell": 1}, "mean_difference": -0.0767, "mean_absolute_difference_as_percent_of_the_mean_size": 1.9, "mean_absolute_difference_in_changes_between_members_as_percent_of_their_mean_size": 4.7}}}]}